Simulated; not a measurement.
{"formula": "ScAu4Zn3", "space_group": "P4/mmm", "property": "Bader charges", "method": {"name": "r²SCAN, with Bader's analysis of the density", "program": "our DFT code", "known_error": "In our tests on over 100 crystals, our DFT code's and VASP's mean charges of an element differed by 0.01 e in the median, and by about 0.3 e at most, in perchlorates, where our DFT code's match a calculation with all the electrons."}, "notes": ["Sites are numbered by element in the order of the structure's list, and are given only where an element's atoms differ by 0.05 e or more.", "A Bader charge is not an oxidation state: in a salt it's usually smaller, and in an alloy it also counts how the atoms share the space.", "Our own script averages the atoms' charges, and gives any maximum of the density on a bond between two like atoms of a non-metal or metalloid to those atoms.", "Electrons between the atoms, as in an electride, count as an atom's unless the density has a maximum there.", "The values leave out spin–orbit coupling."], "values": {"mean_charges_e": {"Sc": 1.69, "Au": -0.83, "Zn": 0.55}, "charges_of_unlike_sites_e": {"Zn1": 0.52, "Zn2": 0.48, "Zn3": 0.65}, "mean_basin_volumes_Å3": {"Sc": 10.1, "Au": 21.6, "Zn": 12.1}}, "structure": {"cell": {"a": 4.507, "c": 6.528}, "sites": [["Sc", "1a", 0, 0, 0], ["Au", "4i", 0, 0.5, 0.2621], ["Zn", "1b", 0, 0, 0.5], ["Zn", "1c", 0.5, 0.5, 0], ["Zn", "1d", 0.5, 0.5, 0.5]], "relaxed_in": "r²SCAN", "starting_structure": "a calculated one from the Alexandria database"}, "ground_state": {"method": "r²SCAN", "program": "our DFT code", "energy_above_hull_meV_per_atom": 50, "magnetic_order": "none"}, "run_times": {"this_property": ["Our DFT code, r²SCAN single point with Bader charges (8 atoms, 640 k-points): 24 s on 4 vCPUs (AMD EPYC)."]}}